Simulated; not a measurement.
{"formula": "Mn2RhSi", "space_group": "F-43m", "property": "Bader charges", "method": {"name": "r²SCAN, with Bader's analysis of the density", "program": "our DFT code", "known_error": "In our tests on over 100 crystals, our DFT code's and VASP's mean charges of an element differed by 0.01 e in the median, and by about 0.3 e at most, in perchlorates, where our DFT code's match a calculation with all the electrons."}, "notes": ["Sites are numbered by element in the order of the structure's list, and are given only where an element's atoms differ by 0.05 e or more.", "A Bader charge is not an oxidation state: in a salt it's usually smaller, and in an alloy it also counts how the atoms share the space.", "Our own script averages the atoms' charges, and gives any maximum of the density on a bond between two like atoms of a non-metal or metalloid to those atoms.", "Electrons between the atoms, as in an electride, count as an atom's unless the density has a maximum there.", "The remaining notes are on the crystal's structure and ground state.", "r²SCAN can give a metal moments that are too large, or that the real one lacks, and can choose the wrong order.", "r²SCAN's large moments on Mn made several metals' volumes over 5% too large in our tests."], "caution": "The crystal's structure or ground state is in some doubt; see the notes after the results.", "structure": {"cell": {"a": 5.948}, "sites": [["Mn", "4a", 0, 0, 0], ["Mn", "4c", 0.25, 0.25, 0.25], ["Rh", "4b", 0.5, 0.5, 0.5], ["Si", "4d", 0.75, 0.75, 0.75]], "relaxed_in": "r²SCAN", "starting_structure": "a calculated one from the Open Quantum Materials Database"}, "values": {"mean_charges_e": {"Mn": 0.57, "Rh": -0.99, "Si": -0.14}, "charges_of_unlike_sites_e": {"Mn1": 0.48, "Mn2": 0.66}, "mean_basin_volumes_Å3": {"Mn": 10.8, "Rh": 17.1, "Si": 13.9}}, "ground_state": {"method": "r²SCAN", "program": "our DFT code", "energy_above_hull_meV_per_atom": 111, "magnetic_order": "antiferromagnetic", "kind_of_order_is_decided_in_this_method": false}, "notes_on_the_results": {"notes": ["The remaining notes are on the crystal's structure and ground state.", "The magnetic order is undecided, since the lowest states are too close to rank with confidence.", "In its magnetic order, a distortion shifts atoms by up to 0.04 Å, which is averaged out in the structure that is given."]}, "run_times": {"this_property": ["Our DFT code, r²SCAN single point with Bader charges (8 atoms, 2,048 k-points, spin-polarised): 41 s on 16 vCPUs (AMD EPYC)."]}}